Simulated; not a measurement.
{"formula": "CdSnAs2", "space_group": "I-42d", "property": "point defect", "of": {"defect": "Sb on Sn's site"}, "method": {"name": "r²SCAN+rVV10 supercell at one k-point, searched from several starting structures in PBEsol, corrected for its size, and set against HSE06's band edges, with the energies of the states that are stable or nearly so from a larger supercell of 96 atoms", "program": "VASP 6.6.1, with our DFT code for the band edges and the permittivity, and pydefect 0.10.1 for the correction", "known_error": "Twenty donors' levels were 0.15 eV from measured ones on average, but the seven deeper than 0.1 eV were 0.4 off and the worst 1.4; formation energies were 0.5 eV off for Schottky and Frenkel pairs, nearly all in halides, and a like calculation of neutral oxygen vacancies was 0.8 eV off; those tests had no larger supercell and no host whose gap r²SCAN closes."}, "notes": ["Charges from +1 to −1 were calculated, in a supercell of 48 atoms whose images lie 11.4 Å apart. There, at one mean-value k-point, away from Γ, VASP relaxed eleven defect structures with PBEsol, and then, with r²SCAN+rVV10, the best at each charge that the defect held. A relaxation stops, often at its first step in the second functional, once it is predicted to gain under 4 meV more in the first or 8 meV in the second, and that gain is counted. One that runs out of steps may have up to 50 meV left. The size correction (after Kumagai and Oba) uses a static permittivity of 15.5 to 17.0 by axis, from our DFT code's perturbation theory with r²SCAN. That functional gives this crystal next to no gap, so the permittivity is a rough one, from a coarse k-mesh that avoids the points of high symmetry.", "The values leave out spin–orbit coupling."], "caution": "Some of these results are doubtful; see the notes after them.", "values": {"host_band_gap_eV": 0.27, "stable_charges": [1, 0], "transition_levels": [{"charges": "+1/0", "above_valence_band_eV": 0.27, "below_conduction_band_eV": 0.0, "kind": "shallow donor"}], "formation_energy_with_fermi_level_at_valence_band_top_eV": {"+1": 0.2, "0": 0.47}, "formation_energy_with_fermi_level_in_mid_gap_eV": 0.33, "growth_for_these_energies": {"favours_the_defect": "most", "chemical_potentials_from_elements_at_0_K_eV": {"Sb": 0.0, "Sn": -0.33}, "in_equilibrium_with": ["elemental Sb", "solid CdAs₂ from the Materials Project"]}}, "structure": {"cell": {"a": 6.116, "c": 11.964}, "sites": [["Cd", "4a", 0, 0, 0], ["Sn", "4b", 0, 0, 0.5], ["As", "8d", 0.2541, 0.25, 0.125]], "relaxed_in": "r²SCAN+rVV10", "starting_structure": "a calculated one from the Materials Project"}, "ground_state": {"method": "r²SCAN+rVV10", "program": "our DFT code", "energy_above_hull_meV_per_atom": 0, "magnetic_order": "none"}, "notes_on_the_results": {"notes": ["Aligned by the mean electrostatic potential, HSE06's valence-band top lies 0.14 eV below r²SCAN+rVV10's, and its conduction-band bottom 0.11 eV above r²SCAN+rVV10's, whose gap is 0.02 eV with the supercell's settings. Since its bands meet or nearly do, r²SCAN+rVV10's edges needn't be the same states as HSE06's, so whatever rests on them is rough. Unless it is said below, a deep level stays put while those edges move, so its depth changes by that edge's shift.", "With r²SCAN+rVV10, VASP also relaxed the states that are stable or nearly so in a larger supercell, of 96 atoms whose images lie 14.3 Å apart, and corrected them likewise. That changed their energies by 0.00 eV at +1. The results include those changes, while the structures and any other state's energy are the first cell's. Counting from the valence-band top, the first cell alone gave (+1/0) shallow, under 0.01 eV from the conduction-band bottom by a hydrogen-like model.", "The level (+1/0) is shallow: no deeper state of its electron was found by a search that began in PBEsol, and a hydrogen-like model with a calculated band mass of 0.051 free-electron masses binds it by under 0.01 eV.", "At a charge of +1, it has 4 As at 2.62 Å, where Sn had 4 As at 2.61 Å.", "With the Fermi level at the valence-band top, the formation energy is 2.16 eV at a charge of −1. By these runs that charge is never stable, and in a larger cell the defect may not keep it.", "With so narrow a gap in r²SCAN the bands are far from parabolic, so the band mass is rough, and so is a shallow level's depth. Only the nearest neighbours are listed, so longer bonds may be left out.", "The remaining notes are on the crystal's structure and ground state.", "The ground state's bands, in r²SCAN+rVV10, touch or overlap only slightly, and that functional can close a real gap."]}, "run_times": {"this_property": ["Our DFT code, r²SCAN single point, 2 runs (8 atoms): 5 s (75 k-points) and 12 s (432 k-points) on 4 vCPUs (AMD EPYC).", "Our DFT code, r²SCAN single point with band energies, 2 runs (8 atoms, 200 k-points): 11 s (bands at 112 k-points) and 23 s (bands at 301 k-points) on 16 vCPUs (Intel Xeon).", "Our DFT code, r²SCAN single point with band energies, 3 runs (8 atoms): from 7 s (75 k-points, bands at 4 k-points) to 15 s (200 k-points, bands at 15 k-points) on 4 vCPUs (AMD EPYC), summing to 31 s.", "Our DFT code, HSE06 single point (8 atoms, 75 k-points): 20 s on 16 vCPUs (AMD EPYC).", "Our DFT code, HSE06 single point with band energies, 3 runs (8 atoms, 75 k-points, bands at 3 k-points): 41 to 86 s each on 16 vCPUs, summing to 3.5 min.", "Our DFT code, r²SCAN DFPT permittivity and Born charges with their ground state (8 atoms, 32 k-points): 4.8 min on 4 vCPUs (AMD EPYC).", "Our DFT code, r²SCAN DFPT Γ-point phonons with their ground state (8 atoms, 32 k-points): 13 min on 4 vCPUs (AMD EPYC).", "pydefect, finite-size charge corrections, 11 runs: 2 to 3 s each on 4 vCPUs, summing to 23 s.", "Its runs, timed or not, include those on the perfect crystal, and any on an element, but not those behind its hull of competing phases."]}}